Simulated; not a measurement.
{"formula": "GeSi2O6", "space_group": "C2/c", "property": "point defect", "of": {"defect": "interstitial H"}, "method": {"name": "HSE06 supercell at one k-point, with the atoms held where r²SCAN left them after a search in PBEsol, and corrected for its size", "program": "VASP 6.6.1, with our DFT code for the band gap and the permittivities, and pydefect 0.10.1 for the correction", "known_error": "Hydrogen's levels were 0.09 eV from measured ones on average in eight semiconductors, though in wide gaps it came out deep where a shallow state is also seen."}, "notes": ["Charges from +1 to −1 were calculated, in a supercell of 72 atoms whose images lie 10.5 Å apart. There, at one mean-value k-point, away from Γ, VASP relaxed ten defect structures with PBEsol, and then, with r²SCAN, the best at each charge that the defect held. A relaxation stops, often at its first step in the second functional, once it is predicted to gain under 4 meV more in the first or 8 meV in the second, and that gain is counted. One that runs out of steps may have up to 50 meV left. The size correction (after Kumagai and Oba) uses a static permittivity of 3.7 to 5.1 by axis.", "Only its likeliest places were calculated, so a lower one may have been missed. Only the nearest neighbours are listed, so longer bonds may be left out.", "The remaining notes are on the crystal's structure and ground state.", "The gap in r²SCAN is typically 20 to 30% too narrow, by our tests."], "caution": "Some of these results are doubtful; see the notes after them.", "values": {"host_band_gap_eV": 6.63, "stable_charges": [1, -1], "transition_levels": [{"charges": "+1/-1", "above_valence_band_eV": 4.6, "below_conduction_band_eV": 2.03}]}, "structure": {"cell": {"a": 10.458, "b": 10.718, "c": 5.202, "beta": 120.38}, "sites": [["Ge", "4e", 0, 0.2088, 0.25], ["Si", "8f", 0.2117, 0.4201, 0.2928], ["O", "8f", 0.1145, 0.1161, 0.5543], ["O", "8f", 0.1092, 0.297, 0.1539], ["O", "8f", 0.1745, 0.4807, 0.5319]], "relaxed_in": "r²SCAN", "starting_structure": "a calculated one from the Alexandria database"}, "ground_state": {"method": "r²SCAN", "program": "our DFT code", "energy_above_hull_meV_per_atom": 42, "magnetic_order": "none"}, "notes_on_the_results": {"notes": ["VASP then ran HSE06 on three of the defect's structures and on the perfect cell, with the atoms held. Those are the states that were stable in r²SCAN or might become so, and the hybrid hasn't tested any other charge. The valence-band top is the perfect cell's highest level, moved by r²SCAN's step from its k-point to the true top, and the gap of 6.6 eV is HSE06's by our DFT code.", "As the Fermi level rises through the gap, the defect's charge goes from +1 to −1. (+1/−1) lies 4.60 eV above the valence-band top and 2.03 eV below the conduction-band bottom. It takes more than one electron at once (negative U), and there the charge 0 lies 0.22 eV higher.", "Counting from the valence-band top, the study from r²SCAN's energies, in the same gap, has (+1/−1) at 4.52 eV.", "At a charge of +1, it has 1 O at 1.00 Å. At a charge of −1, it has 1 Ge at 1.55 Å.", "HSE06 often makes so wide a gap too narrow, by a few tenths of an eV or, in the widest, by over 2 eV, so levels may lie further from one edge or both than is given, and one just inside the true gap may be missed.", "The remaining notes are on the crystal's structure and ground state.", "The crystal's relaxation moved far from the starting structure."]}, "run_times": {"this_property": ["Our DFT code, r²SCAN single point (18 atoms, 45 k-points): 8 s on 4 vCPUs (Intel Xeon 6975P-C).", "Our DFT code, HSE06 single point (18 atoms, 24 k-points): 36 s on 16 vCPUs (AMD EPYC).", "Our DFT code, r²SCAN single point with band energies (18 atoms, 90 k-points, bands at 4 k-points): 16 s on 4 vCPUs (AMD EPYC).", "Our DFT code, r²SCAN DFPT Γ-point phonons, permittivity and Born charges with their ground state (18 atoms, 45 k-points, further k-points of its own for the field's response): 29 s on 16 vCPUs (AMD EPYC).", "pydefect, finite-size charge corrections, 12 runs: 2 to 3 s each on 4 vCPUs (Intel Xeon), summing to 29 s.", "Its runs, timed or not, include those on the perfect crystal, and the semilocal search for the defect's structures."]}}